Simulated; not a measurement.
{"formula": "NbMo2Cr", "space_group": "F-43m", "property": "relaxed structure and formation energy", "method": {"name": "r²SCAN", "program": "dft", "known_error": "On magnetic metals in our tests, it missed measured formation enthalpies by 0.08 eV per atom and volumes by 2% on average. Its competing phases and elements may have used any of our builds. Put on one zero, their energies agreed within 0.13 meV per atom in nine of ten, but about one magnetic run in fifty ended in another state."}, "notes": ["A learned potential took the relaxation's first steps, and DFT finished it. No distortion of lower symmetry was looked for, except any that an order of spins or orbitals brings, so the crystal may be unstable against one.", "The hull is built from a list of measured and predicted phases of these elements, in the same method. Most of those were relaxed by a learned potential and then loosely by DFT, which in a few left the potential's cell as it was.", "In our tests the cohesive energies of 22 transition metals missed by 0.4 eV per atom on average, and a compound carries its elements' errors in proportion.", "The states at the Fermi level are averaged over about 0.1 eV.", "A label such as Mo1 counts that element's sites, in the structure's order.", "The formation energy is relative to bcc Nb, bcc Mo and antiferromagnetic bcc Cr.", "Our list of phases has no other structure of this formula, so none was compared.", "r²SCAN puts the magnetic metals Cr, Fe and Co too low in energy beside many of their compounds, so one that has been made can seem unstable, most of all where that element is among its competing phases. In our tests, the formation energies of CoSb, Co₂P, Zr₂Co, HfCo₂, FeGe, FeSi and Cr₃Si lay about 0.1 to 0.2 eV per atom above measured ones, but those of Pt's alloys with Cr or Fe (CrPt₃, FePt, FePt₃ and Fe₃Pt) lay about as far below.", "r²SCAN can give a metal moments that are too large, or that the real one lacks, and can choose the wrong order."], "values": {"formation_energy_eV_per_atom": 0.063, "energy_above_hull_meV_per_atom": 148, "cohesive_energy_eV_per_atom": 5.23, "band_gap_eV": 0.0, "states_at_fermi_level_per_eV_per_atom": 0.46, "unenhanced_sommerfeld_coefficient_mJ_per_K2_per_mol_of_atoms": 1.08, "density_g_per_cm3": 9.17, "volume_Å3_per_atom": 15.25, "magnetic_order": "ferromagnetic", "kind_of_order_is_decided_in_this_method": true, "net_moment_μB_per_formula_unit": 0.62, "dimensions_of_bonding": 3, "is_polar": false, "nearest_neighbours_Å": {"Mo–Mo": 2.71, "Nb–Cr": 2.71, "Nb–Mo": 2.71}, "neighbours": {"Nb": "10 Mo (4 at 2.71 and 6 at 3.12 Å) and 4 Cr at 2.71 Å", "Mo1": "4 Mo at 2.71 Å, 4 Cr at 2.71 Å and 6 Nb at 3.12 Å", "Mo2": "4 Mo at 2.71 Å, 4 Nb at 2.71 Å and 6 Cr at 3.12 Å", "Cr": "4 Nb at 2.71 Å and 10 Mo (4 at 2.71 and 6 at 3.12 Å)"}, "lowest_mixture_of_other_formulas": [{"formula": "NbMo2", "space_group": "I4/mmm", "share_of_atoms": 0.75, "formation_energy_eV_per_atom": -0.114, "structure_is_from": "OQMD"}, {"formula": "Cr", "share_of_atoms": 0.25}], "energy_above_that_mixture_meV_per_atom": 148}, "structure": {"cell": {"a": 6.249}, "sites": [["Nb", "4a", 0, 0, 0], ["Mo", "4b", 0.5, 0.5, 0.5], ["Mo", "4c", 0.25, 0.25, 0.25], ["Cr", "4d", 0.75, 0.75, 0.75]], "relaxed_in": "r²SCAN", "before_relaxation": {"source": "a calculated one from the Open Quantum Materials Database", "space_group": "F-43m", "cell": {"a": 6.257}, "sites": [["Nb", "4a", 0, 0, 0], ["Mo", "4b", 0.5, 0.5, 0.5], ["Mo", "4c", 0.25, 0.25, 0.25], ["Cr", "4d", 0.75, 0.75, 0.75]]}}, "run_times": {"relaxation_and_ground_state": ["The learned potential PET-OMat, first guess at the structure, which DFT may not use (4 atoms): 7 s on 4 vCPUs (Intel Xeon).", "r²SCAN single point, 7 runs: from 6 s (4 atoms, 8×8×8 k-mesh, light settings) to 81 s (16 atoms, 128 k-points, spin-polarised, light settings) on 4 vCPUs (Intel Xeon), summing to 3.9 min.", "r²SCAN single point (16 atoms, 1,024 k-points, spin-polarised): 31 s on 16 vCPUs (AMD EPYC).", "r²SCAN relaxation, 5 runs (4 atoms): from 7 s (9×9×9 k-mesh, 5 steps) to 20 s (9×9×9 k-mesh, spin-polarised, 4 steps) on 4 vCPUs, summing to 65 s.", "r²SCAN relaxation, 4 runs (spin-polarised): from 10 s (4 atoms, 15×15×15 k-mesh, 4 steps) to 29 s (16 atoms, 169 k-points, 7 steps) on 16 vCPUs, summing to 62 s.", "r²SCAN single point, 4 runs (spin-polarised, light settings): from 16 s (4 atoms, 8×8×8 k-mesh) to 79 s (8 atoms, 256 k-points) on 4 vCPUs (Intel Xeon), summing to 3.2 min.", "r²SCAN relaxation, 2 runs (8 atoms, 256 k-points, spin-polarised, 8 steps): 59 to 82 s each on 16 vCPUs.", "r²SCAN single point with band energies (4 atoms, 16×16×16 k-mesh, bands at 132 k-points, spin-polarised): 28 s on 4 vCPUs (Intel Xeon).", "Together these used 97 vCPU-minutes."]}}